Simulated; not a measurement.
{"formula": "CsOH·3H2O", "space_group": "P2_1/c", "property": "point defect", "of": {"defect": "O vacancy", "site": ["O", "4e", 0.3042, 0.5345, 0.111]}, "method": {"name": "r²SCAN+rVV10 supercell at one k-point, searched from several starting structures in PBEsol, corrected for its size, and set against HSE06's band edges", "program": "VASP 6.6.1, with our DFT code for the band edges and the permittivity, and pydefect 0.10.1 for the correction", "known_error": "Seven anion vacancies' levels were 0.6 eV from measured ones on average; formation energies were 0.5 eV off for Schottky and Frenkel pairs, nearly all in halides, and a like calculation of neutral oxygen vacancies was 0.8 eV off."}, "notes": ["The remaining notes are on the crystal's structure and ground state.", "The gap in r²SCAN+rVV10 is typically 20 to 30% too narrow, by our tests."], "caution": "Some of these results are doubtful; see the notes after them.", "values": {"host_band_gap_eV": 6.51, "stable_charges": [2, 0], "further_charges_may_be_stable": true, "transition_levels": [{"charges": "+2/0", "above_valence_band_eV": 3.76, "below_conduction_band_eV": 2.75}], "formation_energy_with_fermi_level_at_valence_band_top_eV": {"+2": -5.28, "+1": null, "0": 2.25}, "formation_energy_with_fermi_level_in_mid_gap_eV": null, "growth_for_these_energies": {"favours_the_defect": "most", "chemical_potentials_from_elements_at_0_K_eV": {"O": -1.87}, "in_equilibrium_with": ["H₂ gas at 1000 K and 1 bar", "solid CsOH·2H₂O from the Materials Project"]}, "opposite_growth": {"chemical_potentials_from_elements_at_0_K_eV": {"O": -1.1}, "in_equilibrium_with": ["O₂ gas at 1000 K and 1 bar"], "adds_to_formation_energy_eV": 0.77}}, "structure": {"cell": {"a": 8.597, "b": 5.923, "c": 12.125, "beta": 127.78}, "sites": [["Cs", "4e", 0.1822, 0.1578, 0.2428], ["O", "4e", 0.002, 0.7067, 0.0973], ["O", "4e", 0.2696, 0.6281, 0.4361], ["O", "4e", 0.3042, 0.5345, 0.111], ["O", "4e", 0.4957, 0.1831, 0.1369], ["H", "4e", 0.1129, 0.1207, 0.4807], ["H", "4e", 0.1152, 0.6448, 0.1048], ["H", "4e", 0.3013, 0.6491, 0.0518], ["H", "4e", 0.3419, 0.5129, 0.5102], ["H", "4e", 0.3532, 0.6577, 0.4073], ["H", "4e", 0.4294, 0.6295, 0.263], ["H", "4e", 0.4235, 0.1724, 0.6268]], "relaxed_in": "r²SCAN+rVV10", "starting_structure": "a measured one from the Crystallography Open Database"}, "ground_state": {"method": "r²SCAN+rVV10", "program": "our DFT code", "energy_above_hull_meV_per_atom": 0, "magnetic_order": "none"}, "notes_on_the_results": {"notes": ["Charges from +2 to 0 were calculated, in a supercell of 96 atoms whose images lie 10.4 Å apart. There, at one mean-value k-point, away from Γ, VASP relaxed seven defect structures with PBEsol, and then, with r²SCAN+rVV10, the best at each charge that the defect held. A relaxation stops, often at its first step in the second functional, once it is predicted to gain under 4 meV more in the first or 8 meV in the second, and that gain is counted. One that runs out of steps may have up to 50 meV left. The size correction (after Kumagai and Oba) uses a static permittivity of 6.7 to 7.7 by axis. Of the two sites on which it settled, it is on the one that is lowest at a charge of +2, by 0.64 eV in PBEsol. Its other charges were started only there, and on another site its levels may differ. Of the four sites that O has, only three were calculated.", "Aligned by the mean electrostatic potential, HSE06's valence-band top lies 0.78 eV below r²SCAN+rVV10's, and its conduction-band bottom 0.38 eV above r²SCAN+rVV10's, whose gap is 5.35 eV with the supercell's settings. Unless it is said below, a deep level stays put while those edges move, so its depth changes by that edge's shift.", "The level (+2/0) takes more than one electron at once, but a charge between may be stable, so a negative U isn't shown.", "At a charge of +2, one O atom nearby moves 1.2 Å, to lie between two empty sites, and then has 1 H at 0.97 Å, while one other O atom moves 0.6 Å towards the site. At a charge of 0, one H atom nearby moves 1.2 Å, into the empty site, and then has 4 H at 1.46 to 1.57 Å.", "It didn't settle on every site, so a lower one may have been missed. No run was made at a negative charge, since the search stops where PBEsol shows no level of the defect's own for more electrons, so such a state isn't ruled out.", "Where this defect's charge is +2, an atom has left its site, or a carrier lies some way off, so the defect has no clear centre. The size correction's point charge is then put at whichever of several places, among the defect's parts, makes the correction largest. One point charge describes so extended a defect only roughly, so that energy and its levels are less sure.", "H₂ and O₂ are taken as no richer than at 1000 K and 1 bar, and all else is at 0 K. With the Fermi level near enough to the valence-band top its energy is below zero, so it would form until it had pushed the Fermi level back.", "At a charge of 0 it has in effect become H on O's site beside a vacancy of H. No barrier to that change was calculated, so a plain vacancy may persist, with other levels. Only the nearest neighbours are listed, so longer bonds may be left out. HSE06 often makes so wide a gap too narrow, by a few tenths of an eV or, in the widest, by over 2 eV, so levels may lie further from one edge or both than is given, and one just inside the true gap may be missed. The edges' error also passes into the formation energies of charged states, and of those with a shallow or localised carrier.", "At one or more charges, the potentials at the distant atoms, on which the correction for the supercell's size is aligned, disagree among themselves. So that correction is unusually uncertain there, and the values that it's likeliest to spoil aren't given.", "The remaining notes are on the crystal's structure and ground state.", "Its volume ends 6% smaller than in the measured structure from which it began. The calculation leaves out thermal and zero-point expansion."]}, "run_times": {"this_property": ["Our DFT code, r²SCAN single point, 2 runs (48 atoms): 7 s (24 k-points) and 13 s (80 k-points) on 16 vCPUs (AMD EPYC).", "Our DFT code, r²SCAN single point with band energies, 2 runs (48 atoms, 24 k-points): 8 s (bands at 21 k-points) and 16 s (bands at 72 k-points) on 16 vCPUs (AMD EPYC).", "Our DFT code, HSE06 single point with band energies (48 atoms, 12 k-points, bands at 2 k-points): 1.9 min on 16 vCPUs (AMD EPYC).", "Our DFT code, r²SCAN single point with band energies (48 atoms, 48 k-points, bands at 4 k-points): 9 s on 16 vCPUs (AMD EPYC).", "Our DFT code, r²SCAN DFPT Γ-point phonons, permittivity and Born charges with their ground state (48 atoms, 24 k-points, further k-points of its own for the field's response): 74 s on 16 vCPUs (AMD EPYC).", "pydefect, finite-size charge corrections, 7 runs: 2 to 3 s each on 4 vCPUs, summing to 16 s.", "Its runs, timed or not, include those on the perfect crystal, and any on an element, but not those behind its hull of competing phases."]}}